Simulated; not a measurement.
{"step": "Ta(N(CH3)2)2(NH3)* → Ta(N(CH3)2)2(NH2)* + H*", "face": "ε-TaN(10-11)", "about": "Part of a network of reactions for the thermal atomic layer deposition of TaN on itself. The slab was cut from the crystal at rev-vdW-DF2's lattice (a = 5.210, c = 2.913 Å), and is 9.2 Å thick, with its lowest 58% of atoms held and N outermost. In rev-vdW-DF2 it had the lowest surface energy of 12 endings with the film's own formula, of 4 low-index faces that aren't polar, each in its smallest cell. In rev-vdW-DF2's tests of this slab with Cl, CO and an adatom, a finer k-mesh than the energies' moved an energy of adsorption by up to 0.02 eV (0.7%), a wider cell (where the site was the same) by 0.006 eV (0.3%), and more held layers by 0.03 eV (1.1%), where the percentages are of those energies' mean size. Vibrations are taken on a rigid slab, so by the reduced mass the stretch of a bond to one of its N, other than H's, can be a quarter or more too low. The film is taken to be this form of the crystal, though it may grow in another, or be amorphous.", "method": "Plane-wave PAW DFT in our DFT code. rev-vdW-DF2 made the structures and vibrations, from starts that learned potentials proposed, and r²SCAN+rVV10, optB88-vdW and RPBE are single points on those structures. optB88-vdW is close kin to rev-vdW-DF2, so their agreement shows little, and RPBE has no dispersion, so it binds large fragments too weakly. A star marks what is adsorbed. Each fragment is alone in its cell on a clean face, where a film that grows is crowded and rough. Energies are electronic, with no zero-point energy unless they say so. The slab is Ta48N48, with its lowest 56 atoms held, in a cell of 1.12 nm² by 27.5 Å, with a dipole correction. Its k-mesh is 2×2 shifted for structures and 3×3 shifted for energies, which are extrapolated from a Gaussian smearing of 0.2 eV. Each energy had a search for lower electronic states. rev-vdW-DF2's also tested for a magnet, and the other methods have spin only where it found one. Wavenumbers are with the slab held still, so by the reduced mass the stretch of a bond to one of its atoms is too low, by up to about half where that atom is much the lighter. Reactants and products are each at their lowest found, and apart, from runs that aren't among those timed here. Atoms count as bonded within 1.22 times the sum of their covalent radii plus 0.1 Å, and hollows of different stacking aren't told apart.", "search": "The learned potential PET-MAD began 18 scans and 40 guesses with the bonds half made, and refined the lowest, which it also tried at 24 other places. Another learned potential climbed from 32 copies of the lowest tops. DFT tried 3 of the lowest paths, and a lower one may exist. Moves between sites and conformers are taken to be faster than the step. One calculator jumped between all these structures, which is the likely cause of any warning on its trajectory's energy.", "known_errors": ["Against 15 barriers of small molecules on Ru, Rh, Ir and NiAl, derived from measurements (three are those of functionals that match molecular beams, one of them RPBE), the mean absolute error was 0.41 eV (46% of the mean size) in rev-vdW-DF2, 0.50 (55%) in r²SCAN+rVV10, 0.35 (39%) in optB88-vdW and 0.16 (18%) in RPBE. On average rev-vdW-DF2 put the 7 from the gas 0.56 eV (77%) too low, the 5 splittings on the surface 0.29 eV (31%) too low and the 3 recombinations 0.28 eV (22%) too high. In rev-vdW-DF2, 29 differences between them of over 0.2 eV (0.87 on average) were 58% off, and 86% had the right sign. So rev-vdW-DF2 missed our pass mark (0.2 eV and 25%, with differences under 50% off and 85% right in sign). RPBE met it. Trends between faces are barely tested. No measured case had a halogen, a precursor or a large ligand, or was on Mo or a silicide.", "In all 26 whole reactions that were checked against tabulated enthalpies (of metal halides, carbonyls and RuO₄), all four methods put the way from the gaseous precursor to the film too far uphill, by a mean 1.6 to 1.9 eV a molecule (47% to 57% of the mean size). Their spread doesn't show this error, and how it's shared among the steps is unknown.", "A random 162 steps were searched again on PET-MAD alone, about three times as hard and from another seed. In rev-vdW-DF2 its top was over 0.1 eV lower (about 14% of a typical barrier) in 24, and that much higher in 11. Only 10 of the lower ones were converged saddles that lead to the products, and those were at most 0.5 eV lower.", "As a test of the program alone, VASP made r²SCAN+rVV10 single points on the same structures for 1099 steps of smaller fragments without spin. Its barriers differed from our DFT code's by a mean 0.004 eV (0.6% of their mean size), and by at most 0.03."], "outcome": "The top is a saddle that was converged on DFT's forces, with a negative curvature along its mode. DFT relaxations from its two sides gave the structures before and after it. Those could stop at 0.05 eV/Å, so either may be a shelf and no true minimum.", "top_above_the_reactants_eV": {"rev-vdW-DF2": 0.66, "r²SCAN+rVV10": 0.66, "optB88-vdW": 0.7, "RPBE": 0.72, "range": "0.06 eV, 9% of their mean size (0.04 eV without RPBE)"}, "reaction_energy_eV": {"rev-vdW-DF2": -1.19, "r²SCAN+rVV10": -1.23, "optB88-vdW": -1.26, "RPBE": -1.49, "range": "0.30 eV, 23% of their mean size (0.07 eV without RPBE)", "signs": "agree"}, "rates": {"about": "By transition-state theory, at kT/h over the highest in free energy of the top and the two sides, with no tunnelling, diffusion or count of equivalent paths. Where two fragments meet, a constant is per site, and is to be multiplied by both coverages. The adsorbate's atoms vibrate harmonically on a rigid slab, with imaginary modes and those under 50 cm⁻¹ raised to that, which understates the entropy of what is loosely bound.", "°C": [200, 300, 400], "forward": {"rev-vdW-DF2_zero_point_change_to_the_top_eV": -0.16, "rev-vdW-DF2_prefactor_over_the_top_at_300_°C_per_s": "2.0e+12", "log10_rate_constant_per_s": {"rev-vdW-DF2": [6.9, 7.8, 8.5], "r²SCAN+rVV10": [6.9, 7.9, 8.6], "optB88-vdW": [6.6, 7.6, 8.3], "RPBE": [6.2, 7.3, 8.1], "range": [0.7, 0.6, 0.5], "range_without_RPBE": [0.3, 0.3, 0.3]}}, "backward": {"rev-vdW-DF2_zero_point_change_to_the_top_eV": -0.03, "rev-vdW-DF2_prefactor_over_the_top_at_300_°C_per_s": "5.5e+11", "log10_rate_constant_per_s": {"rev-vdW-DF2": [-7.7, -4.3, -1.9], "r²SCAN+rVV10": [-8.0, -4.6, -2.1], "optB88-vdW": [-8.7, -5.1, -2.6], "RPBE": [-11.5, -7.5, -4.6], "range": [3.8, 3.2, 2.7], "range_without_RPBE": [1.0, 0.8, 0.7]}}}, "in_rev-vdW-DF2": {"apart": {"Ta(N(CH3)2)2(NH3)*": "Ta to 1 N and 4 Ta; N to 1 Ta (×2)", "Ta(N(CH3)2)2(NH2)*": "Ta to 1 N and 4 Ta; N to 1 Ta (×2)", "H*": "H to 2 Ta"}, "along_the_path": {"before": {"eV_against_the_top_on_the_structures_mesh": -0.67, "parting_N20–H21_Å": 1.04, "bonded": "Ta to 1 N and 4 Ta; N to 1 Ta (×2)"}, "top": {"eV_against_the_top_on_the_structures_mesh": 0.0, "parting_N20–H21_Å": 1.49, "bonded": "Ta to 1 N and 4 Ta; N to 1 Ta (×2); H to 1 N"}, "after": {"eV_against_the_top_on_the_structures_mesh": -0.33, "parting_N20–H21_Å": 2.63, "bonded": "Ta to 1 N and 4 Ta; N to 1 Ta (×2); H to 1 N and 1 Ta"}}, "at_the_top": {"bonds_to_the_slab_Å": {"Ta1–N(s)": [2.2], "Ta1–Ta(s)": [2.68, 3.05, 3.1, 3.31], "N6–Ta(s)": [2.21], "N15–Ta(s)": [2.23], "H21–N(s)": [1.22]}, "own_bonds_Å": {"Ta1–C2": 2.62, "Ta1–H4": 2.17, "Ta1–N6": 2.23, "C2–N6": 1.47, "N6–C7": 1.48, "Ta1–N15": 2.21, "C11–N15": 1.48, "N15–C16": 1.48, "Ta1–N20": 2.12}, "bader_charge_e": 0.12, "bader_charges_e": {"Ta1": 1.33, "C2": 0.27, "N6": -1.17, "C7": 0.3, "C11": 0.27, "N15": -1.19, "C16": 0.3, "N20": -1.21}, "work_function_eV": {"clean": 4.28, "with_it": 3.06}, "d_band_centre_of_the_bonded_atoms_when_clean_eV": 0.9, "largest_move_of_a_slab_atom_Å": 0.21, "wavenumbers_cm-1": "954i 84 94 109 124 128 138 168 176 182 202 221 235 267 274 278 302 309 322 391 416 429 475 489 507 527 614 713 876 889 1008 1011 1068 1069 1087 1099 1109 1114 1128 1172 1193 1277 1298 1377 1384 1409 1419 1425 1427 1429 1436 1444 1453 1488 1507 2627 2856 2881 2887 2926 2929 2944 2952 2986 3008 3019 3034 3350 3442", "structure_Å": "Ta1 0.00 0.00 1.23; C2 -1.73 1.61 2.38; H3 -1.68 1.69 3.47; H4 -1.91 0.52 2.13; H5 -2.64 2.08 1.99; N6 -0.50 2.11 1.74; C7 0.23 2.96 2.70; H8 -0.36 3.86 2.95; H9 1.17 3.31 2.24; H10 0.44 2.41 3.64; C11 -0.03 -2.60 2.63; H12 1.00 -2.65 2.26; H13 -0.04 -2.06 3.60; H14 -0.37 -3.64 2.83; N15 -0.93 -1.96 1.65; C16 -2.30 -2.04 2.20; H17 -2.62 -3.09 2.29; H18 -3.03 -1.54 1.55; H19 -2.34 -1.58 3.21; N20 1.98 0.52 1.80; H21 2.55 0.55 0.43; H22 2.21 1.37 2.32; H23 2.51 -0.26 2.20; Ta(s) 0.80 0.07 -1.33; Ta(s) -2.56 0.08 -0.86; Ta(s) -0.50 -2.49 -0.47; Ta(s) -0.46 2.59 -0.42; N(s) 1.23 -1.46 0.13; N(s) 2.85 0.68 -0.75"}}, "run_times": ["a search for a fragment's poses with the learned potential PET-MAD (119 atoms): 1,361 s on 16 vCPUs (AMD EPYC).", "a search for a step's saddles with the learned potential PET-MAD (119 atoms): 1,307 s on 16 vCPUs (Intel Xeon).", "rev-vdW-DF2 search for a saddle and its ends in our DFT code, with the learned potential PET-MAD choosing the steps (119 atoms): 1,467 s on 16 vCPUs (AMD EPYC).", "rev-vdW-DF2 relaxation of a slab in our DFT code (96 atoms): 72 s on 16 vCPUs (AMD EPYC).", "rev-vdW-DF2 single point on a slab in our DFT code, with a search for lower electronic states, 3 runs (96 to 119 atoms): 88 to 674 s each on 16 vCPUs (AMD EPYC, Intel Xeon).", "r²SCAN+rVV10 single point on a slab in our DFT code, with a search for lower electronic states, 2 runs (96 to 119 atoms): 280 to 753 s each on 16 vCPUs (AMD EPYC, Intel Xeon).", "optB88-vdW single point on a slab in our DFT code, with a search for lower electronic states, 2 runs (96 to 119 atoms): 127 to 167 s each on 16 vCPUs (Intel Xeon).", "RPBE single point on a slab in our DFT code, with a search for lower electronic states, 2 runs (96 to 119 atoms): 97 to 103 s each on 16 vCPUs (AMD EPYC, Intel Xeon).", "searches for saddles and their ends with a learned potential, and not DFT (119 atoms): 24 s on one shared H100.", "rev-vdW-DF2 force constants of an adsorbate by finite differences in our DFT code, 4 runs (119 atoms): 893 to 1,321 s each on 16 vCPUs (AMD EPYC, Intel Xeon)."]}